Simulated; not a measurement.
{"material": "P4₂/mnm RuO₂(101) on Fm-3m ZrB₁₂(111)", "family": "joints between two conductors", "design": {"substrate": "ZrB12", "film": "RuO2", "fit": 1}, "method": "One abrupt interface between two stoichiometric slabs in vacuum, at 0 K, with the film strained to the substrate. Indices are on the axes of each space group's standard setting. Each crystal was relaxed beforehand in r²SCAN+rVV10 in VASP. The learned potential PET-MAD ranked its faces and endings, and with D3 chose the arrangement, and but for magnetic metals and some other magnets set the film's thinning and inner displacements and each slab's far face, which DFT holds as they are. r²SCAN+rVV10 in our DFT code (PAW, 480 eV, dipole correction) relaxed up to 6 Å on each side of the interface, and the same atoms of each slab alone, for up to three pairs of endings. The values are those of the pair with the highest work of separation less the cost of its two cuts, which is the potential's less what the bare slabs gain in DFT.", "check_against_measurements": {"summary": "The works were compared with published values for 30 pairs. The 6 pairs of solid elements, whose values rest on estimated surface energies, were 0.27 J/m² off (root mean square), but the 24 of a metal on a carbide, nitride or boride, mostly measured as liquid drops and then raised by 28% (the median by which the solid metals' calculated surface energies exceed their liquids' measured surface tensions), were 1.3 J/m² too high on average, and their differences hardly beat predicting none (1.15 against 1.26 J/m²). The work functions of 41 faces, nearly all of elements, were 0.31 eV off, and 0.11 eV too low on average. Works between other compounds, and the distance, are unchecked. About a fifth of the library was added after this comparison: most of its magnets, ordered alloys and semimetals, every crystal of over 24 atoms, and those with Pr, Nd or a noble gas.", "properties": {"work of separation": {"bar": "missed, with an error in a change of 1.18 J/m², against a bar of 0.45 and 1.44 for predicting no change", "least_change_taken_as_resolved": "1.45 J/m²"}, "contact potential": {"bar": "missed, with an error in a change of 0.41 eV, against a bar of 0.30 and 0.82 for predicting no change", "least_change_taken_as_resolved": "0.45 eV"}}}, "warnings": ["Nothing tests how far the two crystals would react in time, or whether this interface could be grown. Other faces, endings or oxygen contents can give very different values."], "substrate": {"formula": "ZrB12", "space_group": "Fm-3m", "lattice_lengths_A": [7.388, 7.388, 7.388], "face": "(111)", "cells_in_the_ending": 1, "outer_planes_before_relaxing": "B₆, B₃ at 1.4 Å, Zr at 2.1 Å, B₃ at 2.8 Å", "on_the_relaxed_bare_face": "each element's outermost atom lies at a depth of 0.0 Å for B and 2.5 Å for Zr", "bare_work_function_eV": 5.96}, "film": {"formula": "RuO2", "space_group": "P4_2/mnm", "lattice_lengths_A": [4.469, 4.469, 3.11], "face": "(101)", "cells_in_the_ending": 1, "outer_planes_before_relaxing": "O₂, Ru₂ at 0.8 Å, O₂ at 1.6 Å, O₂ at 2.6 Å", "on_the_relaxed_bare_face": "each element's outermost atom lies at a depth of 0.0 Å for O and 0.7 Å for Ru", "note": "The lattice lengths are the unstrained crystal's, and the bare levels the strained film's.", "bare_work_function_eV": 5.33}, "fit": "2 cells of RuO₂(101) on 2 of ZrB₁₂(111), with [10-1] along [10-1], in 47.3 Å² and 138 atoms; the film is strained by +1.2% and −4.0% in the plane and +1.1% along its normal", "values": {"work_of_separation_J_per_m2": 3.95, "shortest_distance_across_A": 1.45, "contact_potential_eV": -0.64}, "standard_errors": {"work_of_separation_J_per_m2": 0.05, "contact_potential_eV": 0.29, "shortest_distance_across_A": 0.01}, "definitions": {"work_of_separation_J_per_m2": "The energy to part the interface into two relaxed slabs, with the film still strained.", "shortest_distance_across_A": "The shortest distance between an atom of the substrate and one of the film.", "contact_potential_eV": "The film's work function less the substrate's, on the bare faces that join.", "standard_errors": "Rough allowances for tied endings, a field in a slab, charge in r²SCAN's bands or a semimetal's gap on the k-mesh. They aren't statistical, and leave out the method's own error."}, "search": ["the learned potential PET-MAD, with D3's dispersion, relaxed 32 placings of 2 pairs of endings, and has a work of separation of 3.71 J/m² for this one", "ZrB₁₂ ends, before relaxing and in one cell of its face, in B₆, B₃ at 1.4 Å, Zr at 2.1 Å, B₃ at 2.8 Å", "RuO₂ ends, before relaxing and in one cell of its face, in O₂, Ru₂ at 0.8 Å, O₂ at 1.6 Å, O₂ at 2.6 Å"], "other_endings": ["in the same DFT with ZrB₁₂ ending in B₃, Zr at 0.7 Å, B₃ at 1.4 Å, B₆ at 2.8 Å, which ranks 0.18 J/m² behind: contact potential −0.05 eV and work of separation 3.85 J/m², with a bare work function of 5.38 eV for ZrB₁₂ and O–B nearest across (its joined cell's furthest atom, of B, moved 0.54 Å)", "another pair of endings ties with the first, in this ranking or in the potential's alone, so its values could have come first"], "bonding": "shortest distance across 1.45 Å (O–B, the film's atom first); contacts within 1.17 times their covalent radii and 0.7 Å of both atoms' shortest: O–B 16.9 per nm² at 1.45–1.49 Å, Ru–B 8.5 per nm² at 2.31–2.47 Å", "structure": {"cell_A": [[5.224, 0.0, 0.0], [0.0, 9.049, 0.0], [0.0, 0.0, 38.4]], "symbols": "B B B Zr B B B B B B B B B B B B Zr B B B B B B B B B B B B Zr B B B B B B B B B B B B Zr B B B B B B B B B B B B Zr B B B B B B B B B B B B Zr B B B B B B B B B O O Ru Ru O O O O Ru Ru O O O O Ru Ru O O O O Ru Ru O O O O Ru Ru O O O O Ru Ru O O O O Ru Ru O O O O Ru Ru O O O O Ru Ru O O O O Ru Ru O O", "substrate_atoms": 78, "positions_from_the_learned_potential_A": [[1.81, 1.98, 7.06], [2.62, 0.59, 7.06], [3.42, 1.98, 7.05], [5.22, 0.01, 7.84], [0.87, 2.52, 8.3], [5.22, 4.02, 8.3], [4.36, 2.52, 8.3], [3.45, 3.02, 9.76], [1.77, 3.02, 9.76], [4.34, 1.48, 9.76], [3.5, 0.02, 9.76], [0.88, 1.48, 9.76], [1.72, 0.02, 9.76], [4.34, 3.53, 11.21], [5.22, 1.99, 11.21], [0.89, 3.53, 11.21], [2.61, 1.51, 11.89], [3.5, 4.01, 12.57], [5.22, 1.02, 12.57], [1.73, 4.01, 12.57], [3.45, -0.0, 14.02], [1.77, -0.0, 14.02], [1.73, 2.99, 14.02], [0.89, 1.54, 14.02], [3.5, 2.99, 14.02], [4.34, 1.54, 14.02], [4.33, 0.51, 15.46], [2.62, 3.49, 15.48], [0.87, 0.52, 15.46], [0.01, 3.0, 16.06], [3.49, 0.96, 16.85], [2.62, 2.5, 16.88], [1.69, 1.03, 16.85], [0.82, 1.19, 18.37], [4.38, 1.11, 18.37], [4.41, 4.39, 18.26], [3.49, 3.05, 18.35], [0.79, 4.47, 18.16], [1.74, 3.16, 18.31], [4.43, 6.5, 7.06], [0.0, 5.11, 7.06], [0.8, 6.5, 7.05], [2.61, 4.53, 7.84], [3.48, 7.05, 8.3], [2.61, 8.55, 8.3], [1.74, 7.04, 8.3], [0.84, 7.54, 9.76], [4.38, 7.54, 9.76], [1.73, 6.01, 9.76], [0.88, 4.55, 9.76], [3.49, 6.01, 9.76], [4.33, 4.55, 9.76], [1.73, 8.05, 11.21], [2.61, 6.52, 11.21], [3.5, 8.05, 11.21], [0.0, 6.03, 11.89], [0.89, 8.54, 12.57], [2.61, 5.55, 12.57], [4.34, 8.54, 12.57], [0.84, 4.52, 14.02], [4.38, 4.52, 14.02], [4.34, 7.51, 14.02], [3.5, 6.06, 14.02], [0.89, 7.51, 14.02], [1.73, 6.06, 14.02], [1.75, 5.04, 15.47], [5.22, 8.03, 15.45], [3.51, 5.02, 15.48], [2.6, 7.62, 16.02], [0.94, 5.6, 16.83], [5.2, 6.99, 16.76], [4.34, 5.51, 16.87], [3.39, 5.7, 18.41], [1.78, 5.76, 18.43], [1.78, 8.88, 18.15], [0.86, 7.55, 18.1], [3.4, 8.8, 18.16], [4.31, 7.47, 18.11], [3.35, 0.15, 31.35], [0.73, 8.7, 31.35], [4.45, 7.91, 30.61], [1.84, 0.93, 30.61], [0.21, 1.88, 29.86], [2.83, 2.43, 29.86], [1.66, 0.2, 28.83], [4.27, 8.64, 28.83], [2.67, 7.8, 28.08], [0.06, 1.04, 28.08], [3.69, 1.86, 27.28], [1.08, 2.45, 27.28], [5.11, 0.18, 26.29], [2.51, 8.66, 26.29], [0.93, 7.81, 25.5], [3.54, 1.03, 25.5], [1.96, 1.87, 24.72], [4.57, 2.45, 24.71], [3.38, 0.15, 23.73], [0.75, 8.64, 23.72], [4.41, 7.78, 22.89], [1.79, 1.01, 22.96], [0.22, 1.89, 22.19], [2.84, 2.42, 22.18], [1.59, 0.16, 21.21], [4.21, 8.73, 21.19], [2.7, 8.0, 20.3], [0.07, 0.97, 20.42], [3.8, 2.0, 19.35], [1.25, 2.25, 19.32], [3.35, 4.68, 31.35], [0.73, 4.17, 31.35], [4.45, 3.39, 30.61], [1.84, 5.45, 30.61], [0.21, 6.41, 29.86], [2.83, 6.95, 29.86], [1.66, 4.72, 28.83], [4.27, 4.12, 28.83], [2.67, 3.27, 28.08], [0.06, 5.57, 28.08], [3.69, 6.39, 27.28], [1.08, 6.98, 27.28], [5.11, 4.71, 26.29], [2.51, 4.14, 26.29], [0.93, 3.29, 25.5], [3.54, 5.55, 25.5], [1.97, 6.42, 24.68], [4.59, 6.94, 24.68], [3.36, 4.72, 23.71], [0.77, 4.16, 23.73], [4.41, 3.31, 22.95], [1.78, 5.58, 22.89], [0.21, 6.39, 22.03], [2.83, 6.98, 22.03], [1.61, 4.63, 21.18], [4.23, 4.16, 21.18], [2.7, 3.34, 20.42], [0.11, 5.37, 20.21], [3.98, 6.67, 19.33], [1.25, 6.82, 19.32]], "relaxed_positions_A": [[1.81, 1.98, 7.06], [2.62, 0.59, 7.06], [3.42, 1.98, 7.05], [5.22, 0.01, 7.84], [0.87, 2.52, 8.3], [5.22, 4.02, 8.3], [4.36, 2.52, 8.3], [3.45, 3.02, 9.76], [1.77, 3.02, 9.76], [4.34, 1.48, 9.76], [3.5, 0.02, 9.76], [0.88, 1.48, 9.76], [1.72, 0.02, 9.76], [4.34, 3.53, 11.21], [5.22, 1.99, 11.21], [0.89, 3.53, 11.21], [2.61, 1.51, 11.89], [3.5, 4.01, 12.57], [5.22, 1.02, 12.57], [1.73, 4.01, 12.57], [3.45, 0.0, 14.02], [1.77, 0.0, 14.02], [1.73, 2.99, 14.02], [0.89, 1.54, 14.02], [3.5, 2.99, 14.02], [4.34, 1.54, 14.02], [4.33, 0.52, 15.47], [2.62, 3.5, 15.48], [0.88, 0.53, 15.47], [-0.02, 2.9, 16.19], [3.48, 1.0, 16.84], [2.63, 2.54, 16.9], [1.71, 1.06, 16.85], [0.82, 1.26, 18.35], [4.39, 1.19, 18.34], [4.42, 4.45, 18.29], [3.49, 3.13, 18.38], [0.82, 4.51, 18.24], [1.76, 3.2, 18.36], [4.43, 6.5, 7.06], [0.0, 5.11, 7.06], [0.8, 6.5, 7.05], [2.61, 4.53, 7.84], [3.48, 7.05, 8.3], [2.61, 8.55, 8.3], [1.74, 7.04, 8.3], [0.84, 7.54, 9.76], [4.38, 7.54, 9.76], [1.73, 6.01, 9.76], [0.88, 4.55, 9.76], [3.49, 6.01, 9.76], [4.33, 4.55, 9.76], [1.73, 8.05, 11.21], [2.61, 6.52, 11.21], [3.5, 8.05, 11.21], [0.0, 6.03, 11.89], [0.89, 8.54, 12.57], [2.61, 5.55, 12.57], [4.34, 8.54, 12.57], [0.84, 4.52, 14.02], [4.38, 4.52, 14.02], [4.34, 7.51, 14.02], [3.5, 6.06, 14.02], [0.89, 7.51, 14.02], [1.73, 6.06, 14.02], [1.74, 5.05, 15.47], [5.22, 8.04, 15.45], [3.51, 5.03, 15.48], [2.62, 7.59, 16.1], [0.91, 5.59, 16.83], [5.22, 7.02, 16.77], [4.35, 5.54, 16.85], [3.4, 5.82, 18.31], [1.8, 5.87, 18.32], [1.79, 8.93, 18.21], [0.86, 7.61, 18.16], [3.41, 8.86, 18.2], [4.33, 7.54, 18.17], [3.33, 0.17, 31.37], [0.72, 8.72, 31.37], [4.44, 7.93, 30.63], [1.82, 0.95, 30.63], [0.2, 1.9, 29.88], [2.81, 2.45, 29.88], [1.65, 0.22, 28.85], [4.26, 8.66, 28.85], [2.66, 7.82, 28.1], [0.04, 1.06, 28.1], [3.68, 1.88, 27.3], [1.07, 2.47, 27.3], [5.09, 0.2, 26.31], [2.49, 8.68, 26.31], [0.91, 7.83, 25.52], [3.52, 1.04, 25.52], [1.94, 1.89, 24.74], [4.55, 2.46, 24.73], [3.36, 0.16, 23.75], [0.74, 8.68, 23.75], [4.4, 7.81, 22.92], [1.78, 1.02, 22.97], [0.22, 1.92, 22.18], [2.83, 2.42, 22.17], [1.57, 0.17, 21.22], [4.2, 8.75, 21.21], [2.68, 8.01, 20.33], [0.06, 0.99, 20.43], [3.83, 2.06, 19.36], [1.27, 2.25, 19.34], [3.33, 4.69, 31.37], [0.72, 4.19, 31.37], [4.44, 3.41, 30.63], [1.82, 5.47, 30.63], [0.2, 6.43, 29.88], [2.81, 6.97, 29.88], [1.65, 4.74, 28.85], [4.26, 4.13, 28.85], [2.66, 3.29, 28.1], [0.04, 5.59, 28.1], [3.68, 6.41, 27.3], [1.07, 7.0, 27.3], [5.09, 4.73, 26.31], [2.49, 4.15, 26.31], [0.91, 3.31, 25.52], [3.52, 5.57, 25.52], [1.95, 6.44, 24.71], [4.57, 6.96, 24.71], [3.35, 4.73, 23.74], [0.75, 4.19, 23.74], [4.39, 3.33, 22.96], [1.78, 5.59, 22.91], [0.2, 6.42, 22.06], [2.82, 6.98, 22.07], [1.59, 4.67, 21.18], [4.21, 4.18, 21.19], [2.67, 3.37, 20.43], [0.08, 5.41, 20.24], [3.97, 6.7, 19.33], [1.25, 6.82, 19.33]], "largest_force_eV_per_A": 0.062}, "run_times": ["structure search with the learned potential PET-MAD and D3 (138 atoms): 306 s on 16 vCPUs (AMD EPYC).", "r²SCAN+rVV10 relaxation of a slab in our DFT code, 5 runs (60 to 138 atoms): 89 to 625 s each on 16 vCPUs (Intel Xeon).", "r²SCAN+rVV10 single point of a slab in our DFT code, 5 runs (60 to 138 atoms): 42 to 339 s each on 16 vCPUs (AMD EPYC, Intel Xeon)."]}